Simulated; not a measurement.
{"property": "core-level binding energies and their shifts (XPS)", "surface": "amorphous HfO₂ with 6.7 OH per nm²", "species": "MgCp2 (bis(cyclopentadienyl)magnesium), adsorbed whole. Its Mg is bonded to 2 O of the surface. Within the adsorbate 3 Mg–C bonds opened.", "structure_from": "r²SCAN+rVV10 in our DFT code relaxed it, after a search with a learned potential. It's the lowest structure found in which the adsorbate stays whole, and its reactions, which may lead lower, weren't searched for. In that functional it lies at -1.66 eV from the clean slab and the free adsorbate.", "series": ["Core levels after adsorption of the compounds MCp2 on amorphous HfO₂ with 6.7 OH per nm², changing the central atom M", "Core levels after adsorption of MgCp2 on hydroxylated amorphous oxides, changing the oxide", "Core levels after adsorption of MgCp2 on hydroxylated HfO₂, changing its form and face"], "slab": "The slab was cut from a glass that the learned potential PET-MAD-S 1.6 quenched from the melt, and that r²SCAN+rVV10 relaxed to zero stress. Its lower part is held, and carries three split water molecules. That potential placed the water, and annealed the slab, and r²SCAN+rVV10 then chose among several forms. Here its cell has 63 O, 28 Hf, 24 H, Mg and 10 C in all, on 1.19 nm², which makes 0.84 of the added species per nm². This is one patch of 1.2 nm² of one glass, whose sites differ from each other and from other patches'.", "definition": "A binding energy is the energy that takes one electron out of that atom's core shell, with the other electrons relaxed and the nuclei held, as in the main line of an X-ray photoelectron spectrum (XPS). It counts from the clean face's vacuum level, with the substrate's own lines held where they are on the clean face, as spectra are aligned in practice. A measured spectrum counts from the sample's Fermi level, and so lies several eV lower, so it's the distances between the lines here, the substrate's included, that compare with one. A shift is this line less the other, so that a positive one is a higher binding energy. Its initial-state part is the change in the depth of the shell's Kohn–Sham level without a hole, and its final-state part is the rest, which is negative where the hole is better screened. Satellites, multiplets and vibrations are left out.", "method": "Plane-wave PAW DFT in VASP 6.6.1, in r²SCAN, HSE06 and PBEsol, all on that one structure, with a cutoff of 450 eV, real-space projectors, Gaussian smearing of 0.05 eV, the Γ point, and the Coulomb kernel cut off across the vacuum. The PAW files are O, Hf_sv_GW, H, Mg_GW and C. Each energy is the difference of two self-consistent total energies, with and without the hole (ΔSCF). The hole is spherical and has no spin, and the rest of the core is frozen. The runs have no spin. The electron leaves the slab. Our own classical correction turns the thin slab, with a hole in every cell, into a thick solid with one hole. It treats the hole as a charge in a layered dielectric (after Komsa and Pasquarello, Phys. Rev. Lett. 110, 095505, 2013), whose permittivity is the slab's own answer to a field in r²SCAN. With a hole the bands' fillings are held, with few or no empty bands, so VASP's warnings of too few bands and of their order are expected. The energy is minimised until a step gains under 3 meV, or for at most 16 steps (twice, if those still gain over 30), in PBEsol from the ground state's orbitals, and then in each other functional from the last one's. That aims at the state which grows out of the ground state, though where the hole pulls an empty level down, electrons can drift into it. Charges are Bader's, from critic2, and count the hole's own. They're only a rough guide to a shift, since a hole makes its atom's basin swell, and the border between two atoms of one element moves easily. So a species' gain of Bader electrons overstates what the hole draws from the slab, most of all where its atom is bonded to the surface. A bond here is a distance within about 0.4 Å of the sum of two covalent radii.", "scale": "The calculation gives only differences, so each functional is made to match one measured line of each element, which no shift depends on: Mg 2p3/2 at 49.5 eV from the Fermi level in magnesium (as given by the X-Ray Data Booklet), with HSE06 made to match r²SCAN on MgCp2 gas instead; C 1s at 290.84 eV in CH4 gas (as given by Wang and Chong, 2025); O 1s at 539.9 eV in H2O gas (as given by Ozaki et al., 2016); Hf 4f7/2 at 14.2 eV from the Fermi level in hafnium (as given by the X-Ray Data Booklet), with HSE06 made to match r²SCAN on HfCl4 gas instead. ", "known_errors": "Our lab check was on OH, water and small molecules on oxides, half of them on TiO₂. r²SCAN missed 14 measured shifts between two lines of one element in one sample by 0.30 eV on average, or 11% of their mean size (HSE06 by 0.31 eV and PBEsol by 0.29 eV), and by 1.1 at most, and had the right sign in 14 of the 14 of 0.2 eV or more. It missed 4 distances between lines of unlike elements by 0.34 eV on average, or 0.16% (HSE06 by 0.26 eV and PBEsol by 0.53 eV), and by 0.5 at most. That met our own marks. It had no case like this one, with such a species on this sort of substrate, so these values' errors may be larger. The scale of Mg and Hf is set in a metallic crystal, and carries over to other materials less well. On such scales r²SCAN's binding energies of gases were off from measurements by -0.1 to +0.1 eV for Sn, -1.2 to -0.3 eV for Ti, -1.1 to -0.3 eV for Cr, +0.3 to +0.4 eV for Fe and +0.2 to +0.9 eV for Co (at most 0.3%), and no other element was tested. A distance between such a line and another element's has that error too, and shifts between like compounds should be surer. On the molecules by which we chose the PAW files, r²SCAN's shifts differed on average from those of all-electron PySCF, whose whole core relaxes, by 0.29 eV for Mg (12%; 4 molecules; 0.07 eV in the final-state part alone), 0.05 eV for C (1%; 10 molecules; 0.03 eV in the final-state part alone), 0.03 eV for O (2%; 8 molecules; 0.05 eV in the final-state part alone) and 0.04 eV for Hf (2%; 3 molecules; 0.25 eV in the final-state part alone). In tests on a few insulators and semiconductors, a line moved by 0.03 eV on average and 0.16 at most with the holes twice as far apart, at the same coverage (21 holes, in PBEsol); by 0.03 eV on average and 0.10 at most with a thicker slab (9 holes, in PBEsol); by 0.01 eV on average and 0.08 at most with a finer k-mesh (15 holes, in PBEsol); by 0.03 eV on average and 0.13 at most with a cutoff of 600 eV and exact projectors (9 holes, in r²SCAN). Between our thin slabs of one compound, the distance of the substrate's own lines from each other varies by up to about 0.4 eV (0.7 in SrTiO₃). No shift of a surface species from a free molecule was checked against measurements, and such a one also has the error of the face's vacuum level. The lines are for this coverage, and include the field of the species in the other cells. In three PBEsol tests outside metals, a quarter of the coverage moved a line by 0.14 to 0.37 eV, or 14 to 27% of the species' change to the vacuum level. A line also depends on its structure: bonds 0.02 Å shorter moved one molecule's Hf 4f by 0.22 eV.", "doubts_on_the_structure": ["It counts as whole, but has 3 Mg–C bonds stretched by over 18%, and so has gone part of the way to a reaction."], "substrate": {"about": "Its own lines are of a hole on one atom near the clean slab's middle, which is only 6 Å under its outermost atoms, moved by their initial-state shifts to the mean of that element's atoms there.", "binding_energy_eV": {"Hf 4f7/2": {"r²SCAN": 20.53, "HSE06": 20.5, "PBEsol": 20.19}, "O 1s": {"r²SCAN": 534.35, "HSE06": 534.35, "PBEsol": 534.51}}, "standard_deviation_of_those_atoms'_levels_in_r²SCAN_eV": {"Hf": 0.2, "O": 0.3}, "electronic_permittivity_in_the_slab's_middle_in_r²SCAN": 4.4, "change_of_the_vacuum_level_from_the_clean_face's_in_r²SCAN_eV": 0.96}, "lines": [{"line": "Mg 2p3/2", "atom": "Mg1", "which_is": "Mg in MgCp2, bonded to 6 C, and to 2 O of the surface", "atoms_like_it_with_itself": 1, "bond_lengths_ang": {"C": [2.38, 2.42, 2.42, 2.45, 2.48, 2.49], "surface O": [2.03, 2.03]}, "height_over_the_clean_face's_outermost_heavy_atom_ang": 0.4, "binding_energy_eV": {"r²SCAN": 54.64, "HSE06": 54.71, "PBEsol": 54.43}, "shifts": [{"from": "free MgCp2's Mg bonded to 10 C", "eV": {"r²SCAN": -2.02, "HSE06": -1.96, "PBEsol": -2.07}, "initial-state_part_in_r²SCAN_eV": -1.12, "final-state_part_in_r²SCAN_eV": -0.9}], "in_r²SCAN": {"bader_charge_without_and_with_the_hole_e": [1.68, 2.16], "species'_gain_of_bader_electrons_with_the_hole": 0.16, "correction_for_the_hole's_images_already_included_eV": 2.97}}, {"line": "C 1s", "atom": "C2", "which_is": "C in MgCp2, bonded to H, 2 C and Mg", "atoms_like_it_with_itself": 6, "bond_lengths_ang": {"H": [1.08], "C": [1.41, 1.42], "Mg": [2.42]}, "height_over_the_clean_face's_outermost_heavy_atom_ang": 1.9, "binding_energy_eV": {"r²SCAN": 288.02, "HSE06": 288.06, "PBEsol": 288.1}, "shifts": [{"from": "free MgCp2's C bonded to H, 2 C and Mg", "eV": {"r²SCAN": -1.95, "HSE06": -1.95, "PBEsol": -1.98}, "initial-state_part_in_r²SCAN_eV": -0.97, "final-state_part_in_r²SCAN_eV": -0.98}], "in_r²SCAN": {"bader_charge_without_and_with_the_hole_e": [-0.18, -1.3], "species'_gain_of_bader_electrons_with_the_hole": 0.08, "range_of_the_like_atoms'_initial-state_shifts_from_this_one_eV": [-0.17, 0.11], "correction_for_the_hole's_images_already_included_eV": 3.09}}, {"line": "C 1s", "atom": "C3", "which_is": "C in MgCp2, bonded to H and 2 C", "atoms_like_it_with_itself": 4, "bond_lengths_ang": {"H": [1.08], "C": [1.4, 1.42]}, "height_over_the_clean_face's_outermost_heavy_atom_ang": 1.5, "binding_energy_eV": {"r²SCAN": 287.75, "HSE06": 287.77, "PBEsol": 287.88}, "shifts": [{"from": "free MgCp2's C bonded to H, 2 C and Mg", "eV": {"r²SCAN": -2.22, "HSE06": -2.24, "PBEsol": -2.2}, "initial-state_part_in_r²SCAN_eV": -1.15, "final-state_part_in_r²SCAN_eV": -1.07}], "in_r²SCAN": {"bader_charge_without_and_with_the_hole_e": [-0.18, -1.26], "species'_gain_of_bader_electrons_with_the_hole": 0.12, "range_of_the_like_atoms'_initial-state_shifts_from_this_one_eV": [-0.06, 0.05], "correction_for_the_hole's_images_already_included_eV": 3.09}}, {"line": "O 1s", "atom": "O4", "which_is": "surface O bonded to H and Hf, and to Mg of the species", "atoms_like_it_with_itself": 2, "bond_lengths_ang": {"H": [0.98], "Hf": [2.03], "species Mg": [2.03]}, "height_over_the_clean_face's_outermost_heavy_atom_ang": -1.2, "binding_energy_eV": {"r²SCAN": 535.51, "HSE06": 535.47, "PBEsol": 535.51}, "shifts": [{"from": "the substrate's own line", "eV": {"r²SCAN": 1.16, "HSE06": 1.12, "PBEsol": 1.0}, "initial-state_part_in_r²SCAN_eV": 0.24, "final-state_part_in_r²SCAN_eV": 0.92}], "in_r²SCAN": {"bader_charge_without_and_with_the_hole_e": [-1.39, -0.85], "correction_for_the_hole's_images_already_included_eV": 2.82}}], "agreement_of_the_functionals": {"shifts_whose_sign_they_agree_on": 4, "shifts_whose_sign_they_disagree_on": 0, "their_mean_span": "0.09 eV, or 5% of the shifts' mean size"}, "clean_face's_top_atoms'_binding_energies_in_r²SCAN_eV": ["O bonded to H and 2 Hf, 2.6 Å deep: 535.39", "O bonded to H and 2 Hf, 1.3 Å deep: 536.52", "O bonded to H and Hf, 1.5 Å deep: 535.20", "O bonded to 3 Hf, 3.4 Å deep: 534.43", "O bonded to 4 Hf, 3.5 Å deep: 533.94", "O bonded to 4 Hf, 3.2 Å deep: 534.44"], "structure": {"about": "In Å, with z along the outward normal. The atoms with lines are numbered, and the rest of the species and the slab's nearest atoms follow.", "cell_ang": [[11.045, 0.0, 0.0], [-0.301, 10.819, 0.0], [0.0, 0.0, 26.0]], "atoms": ["Mg1 0.00 0.00 0.00", "C2 1.20 -1.47 1.51", "C3 -2.10 2.14 1.13", "O4 0.12 1.27 -1.57", "C 0.64 -2.34 0.55", "C 2.14 -0.64 0.84", "C 2.14 -0.99 -0.53", "C 1.21 -2.04 -0.71", "H -0.05 -3.14 0.79", "H 0.99 -1.46 2.56", "H 2.75 0.12 1.30", "H 2.75 -0.52 -1.29", "H 0.98 -2.53 -1.66", "C 0.18 2.30 1.33", "C -0.28 3.40 0.57", "C -1.68 3.30 0.46", "C -0.94 1.52 1.68", "H 1.19 2.14 1.66", "H 0.34 4.24 0.26", "H -2.35 4.01 -0.02", "H -3.13 1.85 1.33", "H -0.95 0.69 2.38", "H 0.14 2.14 -1.12", "H -1.29 -2.85 -0.61", "Hf 0.53 0.75 -3.49", "O -1.93 -0.53 -0.34", "H -0.83 4.25 -1.49", "H -2.28 0.26 0.11", "H -3.75 1.26 -1.00", "O 2.56 0.95 -3.29", "O -1.11 -0.51 -3.07", "O -0.71 4.98 -2.12", "H -4.46 4.95 -1.43", "O -3.86 4.86 -2.17", "O 4.85 -0.83 -3.06", "O 1.34 -1.17 -4.07", "O -1.88 -3.00 -1.36", "O 0.93 2.84 -3.96", "O -0.73 6.81 -3.85", "Hf 3.30 -0.74 -4.31", "H 5.79 -1.83 -1.19", "O -3.95 0.64 -1.70", "O 1.60 6.67 -4.59", "H -1.19 -0.95 -4.00"]}, "run_times": ["the ground state of a slab in VASP, in PBEsol and then r²SCAN and then HSE06, with its answer to a field (126 atoms): 3,232 s on 16 vCPUs (AMD EPYC).", "a core hole of a slab in VASP, in PBEsol and then r²SCAN and then HSE06, 4 runs (126 atoms): 1,485 to 2,058 s each on 16 vCPUs (AMD EPYC, Intel Xeon)."]}